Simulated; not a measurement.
{"formula": "Ni2(O3)(SO4)", "space_group": "Pmn2_1", "property": "altermagnetism and spin splitting", "method": {"name": "r²SCAN+U (U = 2.4 eV on Ni)", "program": "dft", "known_error": "Its classing of a given order agreed with a second analysis for all 137 antiferromagnets in our tests, so it is as sure as the calculated order and structure."}, "notes": ["These values belong to the calculated collinear order, which may well not be the real one, and another order would have others.", "The remaining notes are on the crystal's structure and ground state.", "In our tests on oxides of divalent Mn or Ni, the gap in r²SCAN with a U was mostly too narrow, by up to 1.8 eV.", "r²SCAN+U can choose the wrong magnetic order, or give one to a crystal that really has none."], "structure": {"cell": {"a": 8.008, "b": 6.266, "c": 4.122}, "sites": [["Ni", "4b", 0.1944, 0.1721, 0], ["S", "2a", 0, 0.5928, 0.1722], ["O", "2a", 0, 0.0022, 0.4001], ["O", "2a", 0, 0.3707, 1.0143], ["O", "2a", 0, 0.7576, 0.9254], ["O", "4b", 0.1526, 0.596, 0.3716], ["O", "4b", 0.1546, 0.1009, 0.5102]], "relaxed_in": "r²SCAN+U (U = 2.4 eV on Ni)", "starting_structure": "a calculated one from the Open Quantum Materials Database"}, "values": {"is_altermagnet": false, "largest_spin_moment_within_a_sphere_μB": 1.68, "best_other_order_less_best_altermagnet_meV_per_magnetic_atom": -2.0}, "ground_state": {"method": "r²SCAN+U", "program": "dft", "energy_above_hull_meV_per_atom": 243, "magnetic_order": "antiferromagnetic"}, "notes_on_the_results": {"notes": ["In the calculated order, spins are opposed in 2/3 of the Ni–Ni pairs at 3.11 Å and in all at 4.12 Å. The real crystal's pattern can be another.", "It isn't an altermagnet, since a translation takes one spin's atoms to the other's, which makes the two spins' bands the same at every k-point. Of the orders that were searched, the best altermagnet lies 2 meV per Ni higher. That compares the best order of each sort on the structure and k-points of the search's rougher runs, and so leaves out what each gains by relaxing."]}}